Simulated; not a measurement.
{"formula": "AgZn2InS4", "space_group": "I-42m", "property": "phonon spectrum", "method": {"name": "harmonic phonons by finite displacements in r²SCAN", "program": "The DFT code for the forces and phonopy 4.13 for the interpolation, with our own scripts for the force constants and sums", "known_error": "In our tests of r²SCAN on insulators without moments, the highest optical frequency at Γ, without any longitudinal shift, was typically 1.3% from the measured one (91 crystals) and the entropy at 298 K 1.2% (62), with nine in ten within about 6 and 4%, but one soft polar mode was 30% too low."}, "notes": ["The force constants are from frozen waves at 4 distinct wavevectors, on a superlattice that is at least 11 Å across.", "The LO–TO splitting is from Born charges and ε∞ found by perturbation theory with r²SCAN.", "The optical frequencies at Γ are without the shift of the longitudinal modes.", "The sums over the modes are given whether or not the crystal survives to each temperature, and leave out anharmonicity and thermal expansion.", "An instability between the calculated wavevectors could be missed, as could a weak one to a uniform strain.", "The Debye temperature is that of a Debye spectrum with the same mean frequency, and can lie far from the usual one, which rests on the sound waves.", "The dispersion's lines are in the reciprocal axes of the conventional cell, and run from Γ up to the wave that doubles the primitive cell. A point with * is interpolated, which is least sure for the lowest branches, and can make a real mode imaginary. At ζ = 0 the longitudinal modes have their shift for that direction.", "Wavevectors q are in the reciprocal axes of the conventional cell.", "The remaining notes are on the crystal's structure and ground state.", "r²SCAN puts Cu's and Ag's filled d levels too high, so such a compound's gap is typically 0.6 to 1.1 eV too narrow, and can close."], "structure": {"cell": {"a": 5.588, "c": 11.236}, "sites": [["Ag", "2a", 0, 0, 0], ["Zn", "4d", 0, 0.5, 0.25], ["In", "2b", 0, 0, 0.5], ["S", "8i", 0.2455, 0.2455, 0.3637]], "relaxed_in": "r²SCAN", "starting_structure": "a calculated one, made by putting other elements into a structure from the Materials Project or the Crystallography Open Database and relaxing it with the learned potential PET-OMat"}, "values": {"has_imaginary_modes": false, "highest_frequency_cm-1": 356, "optical_frequencies_at_gamma_cm-1": [56, 56, 67, 92, 92, 94, 159, 159, 175, 242, 246, 246, 267, 278, 278, 289, 300, 319, 319, 325, 334], "highest_longitudinal_frequency_at_gamma_cm-1": 356, "frequencies_at_zone_boundary_cm-1": {"q = (1/2, 1/2, 0)": [42, 46, 50, 55, 62, 69, 83, 84, 135, 147, 155, 174, 242, 243, 256, 269, 272, 276, 284, 305, 318, 326, 330, 337], "q = (0, 0, 1)": [44, 44, 56, 66, 66, 72, 72, 87, 113, 135, 167, 167, 252, 252, 259, 279, 279, 280, 286, 304, 314, 314, 332, 349], "q = (1/2, 0, 1/2)": [48, 48, 52, 64, 75, 78, 98, 99, 127, 133, 155, 159, 246, 251, 254, 257, 282, 284, 303, 303, 326, 327, 330, 333]}, "dispersion_cm-1": {"(ζ, 0, 0)": {"ζ = 0": [0, 0, 0, 56, 56, 67, 91, 91, 94, 159, 160, 175, 242, 246, 261, 267, 278, 289, 300, 307, 319, 325, 333, 334], "ζ = 1/4*": [35, 35, 52, 61, 65, 69, 83, 95, 99, 153, 158, 170, 245, 248, 256, 264, 278, 288, 299, 311, 323, 325, 331, 333], "ζ = 1/2*": [47, 50, 52, 65, 72, 77, 98, 98, 120, 142, 150, 161, 246, 251, 255, 258, 280, 287, 294, 314, 324, 327, 329, 333], "ζ = 3/4*": [47, 47, 53, 69, 72, 75, 83, 90, 122, 138, 157, 165, 248, 251, 260, 265, 280, 284, 289, 309, 316, 322, 330, 343], "ζ = 1": [44, 44, 56, 66, 66, 72, 72, 87, 113, 135, 167, 167, 252, 252, 259, 279, 279, 280, 286, 304, 314, 314, 332, 349]}, "(ζ, ζ, 0)": {"ζ = 0": [0, 0, 0, 56, 56, 67, 91, 91, 94, 159, 160, 175, 242, 246, 261, 267, 278, 289, 300, 307, 319, 325, 333, 334], "ζ = 1/8*": [21, 30, 43, 56, 61, 67, 86, 92, 98, 154, 160, 173, 244, 245, 260, 265, 276, 288, 299, 310, 321, 324, 332, 335], "ζ = 1/4*": [36, 49, 54, 57, 69, 78, 81, 97, 102, 146, 159, 172, 243, 249, 256, 264, 273, 285, 295, 312, 320, 324, 333, 335], "ζ = 3/8*": [44, 47, 51, 54, 72, 79, 79, 83, 125, 145, 156, 173, 242, 246, 257, 267, 271, 278, 288, 308, 319, 326, 331, 336], "ζ = 1/2": [42, 46, 50, 55, 62, 69, 83, 84, 135, 147, 155, 174, 242, 243, 256, 269, 272, 276, 284, 305, 318, 326, 330, 337]}, "(0, 0, ζ)": {"ζ = 0": [0, 0, 0, 56, 56, 68, 91, 91, 94, 159, 159, 175, 246, 246, 267, 278, 278, 279, 289, 300, 319, 319, 325, 356], "ζ = 1/4*": [18, 18, 34, 56, 56, 67, 89, 89, 93, 160, 160, 172, 247, 247, 265, 278, 278, 281, 287, 302, 318, 318, 326, 355], "ζ = 1/2*": [33, 33, 58, 59, 59, 72, 82, 82, 91, 162, 163, 163, 249, 249, 262, 278, 278, 283, 284, 303, 317, 317, 329, 352], "ζ = 3/4*": [41, 41, 57, 63, 63, 75, 75, 88, 97, 147, 166, 166, 252, 252, 260, 279, 279, 281, 285, 303, 315, 315, 331, 350], "ζ = 1": [44, 44, 56, 66, 66, 72, 72, 87, 113, 135, 167, 167, 252, 252, 259, 279, 279, 280, 286, 304, 314, 314, 332, 349]}}, "density_of_states": {"bin_width_cm-1": 20, "percent_of_modes": [0, 1, 12, 12, 9, 1, 3, 7, 5, 0, 0, 0, 12, 9, 8, 6, 14, 1]}, "mean_frequency_cm-1": 192, "mean_frequency_by_element_cm-1": {"Ag": 74, "Zn": 141, "In": 127, "S": 262}, "debye_temperature_of_the_mean_frequency_K": 367, "widest_gap_cm-1": 67, "branch_groups": [{"branches": 12, "range_cm-1": [0, 175], "kinetic_energy_percent": {"Zn": 41, "Ag": 24, "In": 21, "S": 15}}, {"branches": 12, "range_cm-1": [242, 356], "kinetic_energy_percent": {"S": 85}}], "zero_point_energy_meV_per_atom": 35.6, "vibrational_free_energy_meV_per_atom": {"50 K": 35, "100 K": 30, "200 K": 11, "298 K": -19, "600 K": -152, "1000 K": -387}, "vibrational_entropy_J_per_K_mol_atoms": {"50 K": 5.0, "100 K": 12.4, "200 K": 24.6, "298 K": 33.3, "600 K": 50.0, "1000 K": 62.5}, "isochoric_heat_capacity_J_per_K_mol_atoms": {"50 K": 7.6, "100 K": 14.1, "200 K": 20.7, "298 K": 22.8, "600 K": 24.4, "1000 K": 24.7}, "isochoric_specific_heat_at_298_K_J_per_g_K": 0.379, "mean_on_site_force_constant_N_per_m": {"Ag": 53, "Zn": 98, "In": 165, "S": 141}, "rms_displacement_along_one_axis_at_298_K_Å": {"Ag": 0.153, "Zn": 0.114, "In": 0.106, "S": 0.104}, "rms_displacement_along_one_axis_at_0_K_Å": {"Ag": 0.052, "Zn": 0.049, "In": 0.041, "S": 0.051}, "rms_displacement_by_axis_at_298_K_Å": {"Ag": {"c": 0.146, "perpendicular to c": 0.157}, "Zn": {"c": 0.115, "perpendicular to c": 0.114}, "In": {"c": 0.098, "perpendicular to c": 0.11}, "S": {"c": 0.104, "perpendicular to c": 0.104}}}, "ground_state": {"method": "r²SCAN", "program": "dft", "energy_above_hull_meV_per_atom": 18, "magnetic_order": "none"}, "notes_on_the_results": {"notes": ["The zone's boundary is listed only where a wave doubles the cell. The softest mode there has 69% of its kinetic energy on Ag, 17% on In and 13% on S, and moves the atoms mostly perpendicular to c. Ag moves furthest."]}, "run_times": {"this_property": ["r²SCAN single point, 11 runs (8 atoms, 128 k-points): 9 to 21 s each on 4 vCPUs (AMD EPYC), summing to 3.3 min.", "r²SCAN single point, 24 runs (16 atoms, 64 k-points): 11 to 16 s each on 16 vCPUs (AMD EPYC), summing to 5.4 min.", "r²SCAN DFPT permittivity and Born charges with their ground state (8 atoms, 5×5×5 k-mesh, 7×7×7 k-mesh for the density and further k-points of its own for the field's response): 27 s on 16 vCPUs (AMD EPYC).", "phonopy, phonon spectrum and thermal properties from given force constants (8 atoms): 2 s on 4 vCPUs (Intel Xeon).", "phonopy, phonon density of states from given force constants (8 atoms): 1 s on 4 vCPUs (Intel Xeon).", "phonopy, phonon dispersion from given force constants (8 atoms): 1 s on 4 vCPUs (Intel Xeon).", "Together these used 1.8 vCPU-hours."]}}